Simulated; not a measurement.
{"material": "amorphous Zr₀.₉Ta₀.₁O₂.₀₅ on AlGaAs₂", "family": "amorphous insulators on silicon, germanium and other cubic channels", "design": {"channel": "AlGaAs2", "host": "Zr", "guest": "Ta", "share": 0.1, "nitrogen": 0}, "what": "one cell of amorphous Zr₀.₉Ta₀.₁O₂.₀₅", "formula": "Ta4Zr31O72", "method": "Quenched from the melt with the learned potential PET-MAD, which also gave the vibrations, and relaxed with its cell in r²SCAN (our DFT code). The gap with vibrations is from one snapshot, so its difference from the gap at rest is noisy. A gap is at Γ. It passes over one filled level for every 20 anions, and up to as many empty ones that are spread over fewer than ten atoms. The optical permittivity is from r²SCAN in VASP.", "check_against_measurements": {"summary": "This method failed its check, against internal photoemission from one group on 12 channels and photoemission from seven groups on silicon. Between channels, a change in the insulator's conduction edge over the channel's valence edge was 0.68 eV off (root mean square), where 0.5 was allowed and predicting no change gives 0.70. A change of insulator was 0.69 eV off for electrons, against 0.64, and 0.87 for holes, against 0.92. Without silica, both were about twice as far off as predicting no change. Against internal photoemission, the conduction edges of insulators other than silica lay 0.5 eV too low on silicon, on average, and 0.5 eV too high on germanium. Barriers for holes were 0.7 eV too high on average, and Al₂O₃'s and HfO₂'s on silicon 0.9 to 2.3 eV too high. Nine of the alloy channels weren't compared, SiGe among them. The channel's gap, which the barrier for electrons subtracts, is unchecked, as are the density, the permittivity and the bonds.", "properties": {}}, "caveats": ["By our own rule, a cell is partly crystallised if its cations' strongest Bragg peak is over half a perfect crystal's. Glassy ones have 0.15 to 0.4 of it, and some lie between.", "The hybrid's gaps of these glasses can miss those of real films by about 2 eV either way. Silica's is 9.9 eV against a measured 8.9 (Afanas'ev and Stesmans, 2000)."], "quench_ps": 13.8, "partly_crystallised": false, "density_g_cm3": 5.713, "optical_permittivity_zz": 4.464, "gap_ev": {"r2scan": 4.133, "hse06": 5.194, "dielectric_dependent_pbe0": 5.716, "dielectric_dependent_pbe0_with_vibrations": 5.474}, "cations": {"Ta": {"anions_around": 5.75, "median_bond_angstrom": 1.942}, "Zr": {"anions_around": 6.71, "median_bond_angstrom": 2.147}}, "largest_force_left_ev_angstrom": 0.031, "structure_from_learned_potential": {"lattice_angstrom": [[11.136, 0.0, 0.0], [0.0, 11.136, 0.0], [0.0, 0.0, 11.136]], "sites_fractional": [["O", 0.1141, 0.2694, 0.2177], ["O", 0.9928, 0.9828, 0.1774], ["O", 0.0413, 0.7091, 0.1914], ["O", 0.2925, 0.2391, 0.0687], ["O", 0.7136, 0.96, 0.1475], ["O", 0.7337, 0.8826, 0.6795], ["Zr", 0.1652, 0.548, 0.4957], ["Zr", 0.147, 0.8646, 0.1929], ["Zr", 0.8675, 0.2724, 0.6246], ["Zr", 0.9629, 0.5579, 0.8013], ["Zr", 0.1634, 0.8097, 0.825], ["Zr", 0.2849, 0.0571, 0.9884], ["Zr", 0.7273, 0.7766, 0.0861], ["O", 0.123, 0.5372, 0.6761], ["O", 0.3448, 0.3228, 0.3443], ["O", 0.399, 0.1657, 0.8847], ["Zr", 0.0462, 0.2886, 0.391], ["O", 0.1227, 0.1385, 0.957], ["O", 0.2547, 0.859, 0.3402], ["Zr", 0.1068, 0.3226, 0.0426], ["O", 0.2612, 0.019, 0.1684], ["O", 0.898, 0.6352, 0.4441], ["Zr", 0.4003, 0.3479, 0.9446], ["Ta", 0.8134, 0.2415, 0.9126], ["O", 0.6723, 0.2122, 0.9968], ["O", 0.4711, 0.8552, 0.7343], ["O", 0.8741, 0.9082, 0.4047], ["O", 0.2423, 0.9829, 0.8099], ["O", 0.5384, 0.4547, 0.0249], ["O", 0.1818, 0.3623, 0.5297], ["Zr", 0.7733, 0.5339, 0.5408], ["Zr", 0.2519, 0.8632, 0.5262], ["O", 0.4235, 0.379, 0.5549], ["Zr", 0.6423, 0.5138, 0.1669], ["O", 0.9647, 0.7418, 0.6991], ["O", 0.0741, 0.6672, 0.9113], ["O", 0.5417, 0.6472, 0.8223], ["O", 0.2922, 0.3835, 0.8112], ["Zr", 0.2791, 0.1836, 0.2475], ["O", 0.326, 0.0173, 0.5764], ["O", 0.5336, 0.3711, 0.8159], ["O", 0.7026, 0.2141, 0.5358], ["O", 0.4998, 0.0844, 0.1251], ["Zr", 0.3196, 0.2128, 0.5243], ["O", 0.9768, 0.2263, 0.7746], ["O", 0.6036, 0.9813, 0.524], ["O", 0.8154, 0.4095, 0.895], ["O", 0.6627, 0.8533, 0.9185], ["Ta", 0.5387, 0.0319, 0.2768], ["O", 0.8654, 0.0646, 0.6413], ["O", 0.7201, 0.5976, 0.0235], ["Ta", 0.6976, 0.058, 0.6475], ["O", 0.238, 0.766, 0.6746], ["O", 0.9337, 0.2164, 0.0337], ["Zr", 0.9317, 0.5757, 0.2586], ["O", 0.8149, 0.0488, 0.9123], ["O", 0.1854, 0.1562, 0.4032], ["O", 0.4198, 0.1083, 0.3647], ["O", 0.7993, 0.4361, 0.2378], ["O", 0.8037, 0.6473, 0.82], ["O", 0.5328, 0.7419, 0.0688], ["Zr", 0.6214, 0.0339, 0.9778], ["O", 0.3214, 0.5769, 0.4043], ["O", 0.0058, 0.9405, 0.8182], ["O", 0.5198, 0.5925, 0.2796], ["O", 0.1455, 0.9008, 0.0106], ["O", 0.7322, 0.2259, 0.7486], ["Zr", 0.7319, 0.2974, 0.3514], ["Zr", 0.9823, 0.02, 0.9932], ["Zr", 0.5743, 0.3314, 0.645], ["Zr", 0.4617, 0.4474, 0.3859], ["O", 0.5996, 0.0489, 0.7903], ["O", 0.0587, 0.4178, 0.8828], ["Zr", 0.6526, 0.5141, 0.8714], ["Zr", 0.396, 0.7321, 0.301], ["O", 0.2553, 0.4576, 0.0371], ["Zr", 0.1445, 0.3586, 0.7266], ["O", 0.8652, 0.3717, 0.4599], ["Zr", 0.5684, 0.8126, 0.5869], ["O", 0.0604, 0.4777, 0.3642], ["O", 0.0791, 0.9384, 0.568], ["O", 0.4206, 0.7783, 0.4856], ["Zr", 0.8455, 0.0223, 0.2796], ["O", 0.5193, 0.8665, 0.2842], ["O", 0.0118, 0.1992, 0.5478], ["Zr", 0.9585, 0.7953, 0.5233], ["O", 0.6815, 0.1164, 0.3168], ["O", 0.6723, 0.6791, 0.5412], ["O", 0.8959, 0.1918, 0.319], ["O", 0.0314, 0.487, 0.1171], ["O", 0.3096, 0.7336, 0.9189], ["O", 0.6374, 0.4285, 0.4678], ["O", 0.2121, 0.1877, 0.6785], ["Zr", 0.0624, 0.0745, 0.6877], ["O", 0.7725, 0.6711, 0.2281], ["O", 0.5788, 0.3582, 0.2616], ["O", 0.4448, 0.9507, 0.9422], ["Zr", 0.4124, 0.0365, 0.7444], ["Zr", 0.8364, 0.8286, 0.8215], ["Ta", 0.4749, 0.7742, 0.9123], ["O", 0.2726, 0.7179, 0.1618], ["O", 0.9133, 0.4514, 0.6609], ["O", 0.8806, 0.8334, 0.0017], ["O", 0.6878, 0.4714, 0.6886], ["O", 0.4762, 0.1738, 0.6355], ["O", 0.113, 0.7244, 0.4706], ["Zr", 0.1618, 0.6069, 0.0599]]}, "structure_after_r2scan": {"lattice_angstrom": [[10.793, 0.038, -0.305], [0.038, 11.163, 0.27], [-0.305, 0.27, 11.362]], "sites_fractional": [["O", 0.1098, 0.2722, 0.2057], ["O", 0.9901, 0.984, 0.1735], ["O", 0.0479, 0.6988, 0.1765], ["O", 0.2992, 0.2383, 0.0683], ["O", 0.709, 0.9593, 0.152], ["O", 0.728, 0.892, 0.7054], ["Zr", 0.1222, 0.5517, 0.4786], ["Zr", 0.1455, 0.858, 0.1936], ["Zr", 0.8755, 0.2639, 0.6143], ["Zr", 0.9713, 0.5535, 0.792], ["Zr", 0.1525, 0.8115, 0.8189], ["Zr", 0.2896, 0.0518, 0.9986], ["Zr", 0.7343, 0.7798, 0.0948], ["O", 0.1118, 0.533, 0.6623], ["O", 0.337, 0.317, 0.3473], ["O", 0.413, 0.1572, 0.8961], ["Zr", 0.0411, 0.2851, 0.3797], ["O", 0.1265, 0.1393, 0.956], ["O", 0.2518, 0.857, 0.3485], ["Zr", 0.1139, 0.3243, 0.0293], ["O", 0.254, 0.0185, 0.1737], ["O", 0.9311, 0.6132, 0.4808], ["Zr", 0.4181, 0.342, 0.9506], ["Ta", 0.7892, 0.2472, 0.9173], ["O", 0.6519, 0.2195, 0.0057], ["O", 0.4655, 0.868, 0.742], ["O", 0.8777, 0.9093, 0.4023], ["O", 0.2324, 0.9883, 0.8071], ["O", 0.5442, 0.47, 0.0147], ["O", 0.1602, 0.3646, 0.5194], ["Zr", 0.7724, 0.5372, 0.539], ["Zr", 0.2517, 0.8542, 0.537], ["O", 0.4156, 0.374, 0.5562], ["Zr", 0.6272, 0.5275, 0.166], ["O", 0.975, 0.7464, 0.7141], ["O", 0.0766, 0.6644, 0.9087], ["O", 0.5526, 0.6682, 0.8068], ["O", 0.3103, 0.3804, 0.8142], ["Zr", 0.274, 0.1815, 0.2438], ["O", 0.3201, 0.0161, 0.5743], ["O", 0.5543, 0.3697, 0.8238], ["O", 0.6963, 0.217, 0.5337], ["O", 0.4851, 0.0734, 0.1236], ["Zr", 0.3234, 0.2049, 0.5144], ["O", 0.0122, 0.233, 0.7472], ["O", 0.5982, 0.9677, 0.5362], ["O", 0.817, 0.4133, 0.8941], ["O", 0.6589, 0.8568, 0.9304], ["Ta", 0.5355, 0.0228, 0.2766], ["O", 0.8564, 0.071, 0.6517], ["O", 0.7542, 0.5923, 0.0394], ["Ta", 0.6814, 0.0649, 0.6494], ["O", 0.2435, 0.762, 0.6893], ["O", 0.9345, 0.2241, 0.0184], ["Zr", 0.9267, 0.5561, 0.1996], ["O", 0.8028, 0.0629, 0.9254], ["O", 0.182, 0.1524, 0.3959], ["O", 0.4208, 0.101, 0.3615], ["O", 0.7857, 0.4303, 0.2307], ["O", 0.8084, 0.6456, 0.8234], ["O", 0.5488, 0.7121, 0.0641], ["Zr", 0.6084, 0.0368, 0.9791], ["O", 0.301, 0.5759, 0.4035], ["O", 0.9967, 0.9469, 0.8232], ["O", 0.5114, 0.5956, 0.2879], ["O", 0.1496, 0.9008, 0.0125], ["O", 0.7379, 0.2385, 0.7467], ["Zr", 0.7204, 0.2989, 0.3509], ["Zr", 0.9827, 0.0255, 0.9912], ["Zr", 0.5762, 0.3429, 0.6517], ["Zr", 0.446, 0.4495, 0.3878], ["O", 0.5973, 0.0556, 0.7974], ["O", 0.0723, 0.4129, 0.8652], ["Zr", 0.663, 0.5252, 0.8723], ["Zr", 0.3912, 0.7311, 0.3242], ["O", 0.2708, 0.4588, 0.0348], ["Zr", 0.1607, 0.3576, 0.7153], ["O", 0.866, 0.368, 0.4567], ["Zr", 0.5789, 0.8001, 0.6164], ["O", 0.0419, 0.4741, 0.3306], ["O", 0.0745, 0.9265, 0.5868], ["O", 0.4288, 0.7658, 0.5075], ["Zr", 0.8471, 0.0267, 0.2758], ["O", 0.5233, 0.858, 0.2932], ["O", 0.0079, 0.1778, 0.5306], ["Zr", 0.9424, 0.7892, 0.5318], ["O", 0.6773, 0.1135, 0.3181], ["O", 0.7326, 0.7146, 0.5521], ["O", 0.8871, 0.1991, 0.3055], ["O", 0.0355, 0.4868, 0.0807], ["O", 0.311, 0.7231, 0.9269], ["O", 0.6312, 0.4337, 0.4663], ["O", 0.2367, 0.189, 0.6732], ["Zr", 0.0737, 0.0714, 0.684], ["O", 0.7743, 0.6702, 0.238], ["O", 0.5615, 0.368, 0.2606], ["O", 0.4383, 0.9384, 0.9501], ["Zr", 0.4032, 0.0449, 0.7461], ["Zr", 0.8418, 0.8227, 0.8331], ["Ta", 0.4784, 0.7725, 0.9117], ["O", 0.2843, 0.7256, 0.1678], ["O", 0.887, 0.4469, 0.6648], ["O", 0.8856, 0.8385, 0.0083], ["O", 0.6585, 0.5043, 0.6789], ["O", 0.4923, 0.1664, 0.6301], ["O", 0.1111, 0.737, 0.4776], ["Zr", 0.1859, 0.6135, 0.0528]]}, "run_times": ["r²SCAN and HSE06 on the channel's crystal in our DFT code (8 atoms): 41 s on 16 vCPUs (AMD EPYC).", "melt, quench and vibrations of the glass with PET-MAD, 6 runs (107 atoms): 2,308 to 2,404 s each on 4 vCPUs (AMD EPYC).", "r²SCAN relaxation of the glass in our DFT code, 6 runs (107 atoms): 113 to 614 s each on 16 vCPUs (AMD EPYC, Intel Xeon).", "levels of the glass in our DFT code, once with HSE06 and twice with dielectric-dependent PBE0, 6 runs (107 atoms): 336 to 632 s each on 16 vCPUs (AMD EPYC, Intel Xeon).", "melt and quench of the insulator on the channel with PET-MAD, 10 runs (225 atoms): 626 to 1,430 s each on 16 vCPUs (AMD EPYC, Intel Xeon).", "r²SCAN relaxation of the stack in our DFT code, 10 runs (225 atoms): 174 to 459 s each on 16 vCPUs (AMD EPYC, Intel Xeon)."]}